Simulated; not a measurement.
{"formula": "MgV4O10", "space_group": "Pmm2", "property": "altermagnetism and spin splitting", "method": {"name": "r²SCAN+U (U = 1 eV on V)", "program": "dft", "known_error": "Its classing of a given order agreed with a second analysis for all 137 antiferromagnets in our tests, so it is as sure as the calculated order and structure."}, "notes": ["The remaining notes are on the crystal's structure and ground state.", "r²SCAN+U can choose the wrong magnetic order, or give one to a crystal that really has none.", "A U can give moments to a compound with one d electron that really has none, as it does the metal SrVO₃, and VO₂, whose ions really pair."], "structure": {"cell": {"a": 3.497, "b": 11.318, "c": 4.671}, "sites": [["Mg", "1a", 0, 0, 0], ["V", "2g", 0, 0.3481, 0.1614], ["V", "2h", 0.5, 0.1529, 0.4155], ["O", "1b", 0, 0.5, 0.2568], ["O", "1c", 0.5, 0, 0.2438], ["O", "2g", 0, 0.1726, 0.2543], ["O", "2g", 0, 0.3461, 0.8241], ["O", "2h", 0.5, 0.1201, 0.7577], ["O", "2h", 0.5, 0.3211, 0.2888]], "relaxed_in": "r²SCAN+U (U = 1 eV on V)", "starting_structure": "a calculated one from the Alexandria database"}, "values": {"is_altermagnet": false, "largest_spin_moment_within_a_sphere_μB": 0.7, "best_other_order_less_best_altermagnet_meV_per_magnetic_atom": -2.4}, "ground_state": {"method": "r²SCAN+U", "program": "dft", "energy_above_hull_meV_per_atom": 87, "magnetic_order": "antiferromagnetic"}, "notes_on_the_results": {"notes": ["In the calculated order, spins are opposed in all of the V2–V2 pairs at 3.46 Å and in all at 3.50 Å. An element's sites are numbered as they come in the structure. The real crystal's pattern can be another.", "It isn't an altermagnet, since a translation takes one spin's atoms to the other's, which makes the two spins' bands the same at every k-point. Of the orders that were searched, the best altermagnet lies 2.4 meV per magnetic atom higher. That compares the best order of each sort on the structure and k-points of the search's rougher runs, and so leaves out what each gains by relaxing.", "The remaining notes are on the crystal's structure and ground state.", "Another structure of this formula, one from the Materials Project in space group P-1, lies 67 meV per atom below the crystal."]}}